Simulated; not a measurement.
{"formula": "C14H10Cl4Fe2N8", "space_group": "P2_1/c", "property": "refractive index and optical absorption", "method": {"name": "r²SCAN+rVV10 by independent particles, moved to HSE06's gap, without excitons, local fields, phonons or spin–orbit coupling", "program": "dft", "known_error": "We have no test on magnets, and in our tests on 54 other crystals with direct gaps over 1.2 eV, it missed the refractive index measured below the gap by 3% on average."}, "notes": ["The onsets share the error of HSE06's gap. In our tests on 44 magnetic insulators of 3d metals, HSE06 missed the measured gap, mostly an edge of absorption, by 0.7 eV on average, and was usually too wide.", "Coordinates of k are in the reciprocal axes of the conventional cell.", "The remaining notes are on the crystal's structure and ground state.", "Without a U, the gap in r²SCAN+rVV10 of a compound with moments on an open d shell can be several times too narrow.", "r²SCAN+rVV10 can choose the wrong magnetic order, or give one to a crystal that really has none."], "caution": "Some of these results are doubtful; see the notes after them.", "structure": {"cell": {"a": 14.343, "b": 9.038, "c": 6.548, "beta": 92.65}, "sites": [["Fe", "4e", 0.231, 0.1603, 0.1915], ["C", "4e", 0.0357, 0.5469, 0.546], ["C", "4e", 0.1592, 0.6456, 0.6713], ["C", "4e", 0.2558, 0.6636, 0.7414], ["C", "4e", 0.2964, 0.6977, 0.2728], ["C", "4e", 0.3909, 0.691, 0.3241], ["C", "4e", 0.3957, 0.5449, 0.8132], ["C", "4e", 0.4418, 0.6782, 0.8429], ["N", "4e", 0.0206, 0.6896, 0.5881], ["N", "4e", 0.0977, 0.7451, 0.165], ["N", "4e", 0.1248, 0.5134, 0.5997], ["N", "4e", 0.3041, 0.5367, 0.7636], ["H", "4e", 0.0393, 0.2507, 0.9444], ["H", "4e", 0.2544, 0.5985, 0.2523], ["H", "4e", 0.424, 0.5843, 0.3487], ["H", "4e", 0.4315, 0.0605, 0.328], ["H", "4e", 0.4838, 0.1801, 0.6207], ["Cl", "4e", 0.1487, 0.1327, 0.5458], ["Cl", "4e", 0.3352, 0.1838, 0.8962]], "relaxed_in": "r²SCAN+rVV10", "starting_structure": "a measured one from the Crystallography Open Database"}, "values": {"refractive_index_at_long_wavelengths": 1.86, "electronic_permittivity": 3.47, "refractive_index_at_589_nm": 1.92, "refractive_index_at_589_nm_by_polarisation": {"at 17° from c": 1.66, "along b": 2.0, "at 20° from a": 2.09}, "birefringence_at_long_wavelengths": 0.383, "birefringence_at_589_nm": 0.428, "abbe_number": 16, "onset_of_direct_absorption_at_1_per_μm_eV": 3.0, "onset_above_band_gap_eV": 0.05, "onset_of_direct_absorption_at_10_per_μm_eV": 3.46, "direct_absorption_at_589_nm_per_μm": 0, "efficiency_of_an_ideal_solar_cell_0.5_μm_thick_by_direct_absorption_percent": 4.4}, "ground_state": {"method": "r²SCAN+rVV10", "program": "dft", "energy_above_hull_meV_per_atom": 189, "magnetic_order": "antiferromagnetic", "kind_of_order_is_decided_in_this_method": false}, "notes_on_the_results": {"notes": ["Every transition is moved up by 1.98 eV, which makes the least direct gap 2.96 eV, as in HSE06. That is also its band gap, to within 0.02 eV.", "The transition across r²SCAN+rVV10's least direct gap, at the zone-boundary point k = (0.5, 0.5, 0), is forbidden or nearly so: its Kane energy 2|p|²/m is under 0.01 eV. The first transition at that point whose mean Kane energy is 1 eV or more lies 2.53 eV higher.", "The polarisations' onsets lie close together: their spread, from where one reaches 1 per μm to where all do, is 0.04 eV.", "Up to 10 eV, the mean ε₂, smoothed by 0.1 eV, has 5 peaks, of which the lowest in energy and the most prominent are 1.3 at 3.6 eV, 4.4 at 5.6 eV, 3.4 at 6.3 eV and 2.9 at 7.5 eV.", "Sunlight (AM1.5G) offers 2.2 mA/cm² above the band gap of 2.94 eV, of which a film 500 nm thick on a mirror, with no reflection at its front, absorbs 1.8. With only the radiative loss of a perfect absorber with that gap, a film's efficiency would be 4.4%. That is as uncertain as the absorption near the edge.", "The shift exceeds the gap that it corrects, so the strength of the absorption near the edge is uncertain. Where that absorption is strong, the index is uncertain too, even at long wavelengths. In a magnet one shift for all transitions is crude, and those within an ion's own shell, which colour many such crystals, are missing. Local fields would lower the index and the absorption most for light polarised perpendicular to its layers. In our tests on four layered semiconductors, that index less the one within the layers was 0.2 to 0.6 too high, so a large birefringence may be half the real one, and a small one many times too small or of the wrong sign.", "The remaining notes are on the crystal's structure and ground state.", "Its volume ends 5% smaller than in the measured structure from which it began. The calculation leaves out thermal and zero-point expansion.", "The magnetic order is undecided, since the lowest states are too close to rank with confidence."]}, "run_times": {"this_property": ["HSE06 single point with band energies (76 atoms, 12 k-points, bands at 7 k-points, spin-polarised): 3.4 min on 32 vCPUs (AMD EPYC).", "r²SCAN+rVV10 single point with independent-particle optics (76 atoms, 48 k-points, 24-point k-mesh for the optics, 382 bands, k·p interpolation between the k-points, spin-polarised): 3.6 min on 16 vCPUs (AMD EPYC).", "r²SCAN+rVV10 single point with independent-particle optics (76 atoms, 48 k-points, 1 k-point for the optics, 112 empty bands, spin-polarised): 7.5 min on 16 vCPUs (AMD EPYC).", "Together these used 4.8 vCPU-hours."]}}